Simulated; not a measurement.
{"formula": "SrHfTeO6", "space_group": "P-31c", "property": "relaxed structure and formation energy", "method": {"name": "r²SCAN", "program": "dft", "known_error": "On oxides and halides in our tests, it missed measured formation enthalpies by 0.07 eV per atom and volumes by 1% on average. Its competing phases and elements may have used one too. Put on one zero, their energies agreed within 0.13 meV per atom in nine of ten, but about one magnetic run in fifty ended in another state."}, "notes": ["A learned potential took the relaxation's first steps, and DFT finished it. No distortion of lower symmetry was looked for, except any that an order of spins or orbitals brings, so the crystal may be unstable against one.", "The values with spin–orbit coupling rest on a further run, with no atom moved. All the others leave it out.", "The hull is built from a list of measured and predicted phases of these elements, in the same method. Most of those were relaxed by a learned potential and then loosely by DFT, which in a few left the potential's cell as it was.", "In our tests the cohesive energies of 22 transition metals missed by 0.4 eV per atom on average, and a compound carries its elements' errors in proportion.", "Our list of phases has no other structure of this formula, so none was compared.", "The gap in r²SCAN is typically 20 to 30% too narrow, by our tests."], "values": {"formation_energy_eV_per_atom": -2.564, "energy_above_hull_meV_per_atom": 12, "cohesive_energy_eV_per_atom": 5.62, "band_gap_eV": 3.7, "gap_is_direct": false, "least_direct_gap_eV": 3.84, "density_g_per_cm3": 6.13, "volume_Å3_per_atom": 14.74, "magnetic_order": "none", "formation_energy_with_spin_orbit_eV_per_atom": -2.555, "band_gap_with_spin_orbit_eV": 3.7, "least_direct_gap_with_spin_orbit_eV": 3.81, "dimensions_of_bonding": 3, "is_polar": false, "nearest_neighbours_Å": {"Te–O": 1.93, "Hf–O": 2.09, "Sr–O": 2.56}, "neighbours": {"Sr": "6 O at 2.56 Å [SrO₆ octahedron]", "Hf": "6 O at 2.09 Å [HfO₆ octahedron, angles 75 to 96°]", "Te": "6 O at 1.93 Å [TeO₆ octahedron, angles 82 to 96°]", "O": "1 Te at 1.93 Å, 1 Hf at 2.09 Å (Te–O–Hf 101°) and 1 Sr at 2.56 Å"}, "lowest_mixture_of_other_formulas": [{"formula": "SrTeO4", "space_group": "Pbcn", "share_of_atoms": 0.667, "formation_energy_eV_per_atom": -1.962, "structure_is_from": "the Materials Project"}, {"formula": "HfO2", "space_group": "P2_1/c", "share_of_atoms": 0.333, "formation_energy_eV_per_atom": -3.802, "structure_is_from": "the Materials Project"}], "energy_above_that_mixture_meV_per_atom": 12}, "structure": {"cell": {"a": 5.388, "c": 10.554}, "sites": [["Sr", "2b", 0, 0, 0], ["Hf", "2c", "1/3", "2/3", 0.25], ["Te", "2d", "2/3", "1/3", 0.25], ["O", "12i", 0.0217, 0.3886, 0.6468]], "relaxed_in": "r²SCAN", "before_relaxation": {"source": "a calculated one from the Alexandria database", "space_group": "P-31c", "cell": {"a": 5.428, "c": 10.706}, "sites": [["Sr", "2b", 0, 0, 0], ["Hf", "2c", "1/3", "2/3", 0.25], ["Te", "2d", "2/3", "1/3", 0.25], ["O", "12i", 0.0192, 0.3876, 0.647]]}}, "notes_on_the_results": {"notes": ["Through its 6 O, Sr shares corners with 6 Hf and 6 Te. Through its 6 O, Hf shares edges with 3 Te, and corners with 6 Sr. Through its 6 O, Te shares edges with 3 Hf, and corners with 6 Sr.", "The formation energy is relative to fcc Sr (ferromagnetic in r²SCAN, unlike the real metal; the moments lower that metal by about 8 meV per Sr atom), hcp Hf, trigonal Te and O₂ molecules.", "No moments survive from a start with parallel spins.", "The band gap is indirect, from M to Γ. The least direct gap lies at Γ."]}, "run_times": {"relaxation_and_ground_state": ["The learned potential PET-MAD, first guess at the structure, which DFT may not use (18 atoms): 15 s on 4 vCPUs (AMD EPYC).", "r²SCAN single point, 3 runs (18 atoms): from 12 s (32 k-points) to 16 s (48 k-points, spin-polarised) on 4 vCPUs (AMD EPYC), summing to 41 s.", "r²SCAN relaxation (18 atoms, 48 k-points, 5 steps): 16 s on 4 vCPUs (AMD EPYC).", "r²SCAN single point with band energies, 2 runs (18 atoms, 48 k-points): 9 s (bands at 9 k-points) and 15 s (bands at 36 k-points) on 4 vCPUs (AMD EPYC).", "r²SCAN+SOC single point with band energies (18 atoms, 32 k-points, bands at 8 k-points): 11 s on 16 vCPUs (AMD EPYC).", "Together these used 9.3 vCPU-minutes."]}}